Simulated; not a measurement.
{"formula": "NdEr3S6", "space_group": "P2_1/m", "property": "point defect", "of": {"defect": "interstitial Er"}, "method": {"name": "DD-RSH-CAM supercell at one k-point, with the atoms held where r²SCAN left them after a search in PBEsol, and corrected for its size, with the 4f electrons of Er held in the core, as many as Er³⁺ has", "program": "VASP 6.6.1, with our DFT code for the band gap and the permittivities, and pydefect 0.10.1 for the correction", "known_error": "This sort of defect wasn't checked systematically, but donors' levels deeper than 0.1 eV were 0.4 eV from measured ones on average, and anion vacancies' 0.2 eV; any level at which the 4f shell of Er gains or loses an electron is missing, and so is any charge that needs one."}, "notes": ["Charges from +3 to +1 were calculated, in a supercell of 60 atoms whose images lie 11.0 Å apart. There, at one mean-value k-point, away from Γ, VASP relaxed six defect structures with PBEsol, and then, with r²SCAN, the best at each charge that the defect held. A relaxation stops, often at its first step in the second functional, once it is predicted to gain under 4 meV more in the first or 8 meV in the second, and that gain is counted. One that runs out of steps may have up to 50 meV left. The size correction (after Kumagai and Oba) uses a static permittivity of 14.3 to 16.9 by axis.", "Only its likeliest places were calculated, so a lower one may have been missed. Only the nearest neighbours are listed, so longer bonds may be left out.", "The remaining notes are on the crystal's structure and ground state.", "Nd and Er are calculated as trivalent, with their 4f electrons held in the core, so those moments and levels are left out. Their PAW files are pslibrary's, regenerated with an added f projector that was set by agreement with VASP.", "The gap in r²SCAN is typically 20 to 30% too narrow, by our tests."], "caution": "Some of these results are doubtful; see the notes after them.", "structure": {"cell": {"a": 10.992, "b": 3.952, "c": 11.262, "beta": 108.85}, "sites": [["Nd", "2e", 0.0492, 0.25, 0.1952], ["Er", "2e", 0.1614, 0.25, 0.5868], ["Er", "2e", 0.4412, 0.25, 0.3328], ["Er", "2e", 0.6801, 0.25, 0.0019], ["S", "2e", 0.1186, 0.25, 0.9635], ["S", "2e", 0.3944, 0.25, 0.5584], ["S", "2e", 0.4777, 0.25, 0.1117], ["S", "2e", 0.7343, 0.25, 0.7719], ["S", "2e", 0.8027, 0.25, 0.2513], ["S", "2e", 0.9182, 0.25, 0.5932]], "relaxed_in": "r²SCAN", "starting_structure": "a calculated one from the Materials Project"}, "values": {"host_band_gap_eV": 2.11, "stable_charges": null, "transition_levels": [{"charges": "+3/+2", "above_valence_band_eV": null, "below_conduction_band_eV": null}, {"charges": "+2/+1", "above_valence_band_eV": null, "below_conduction_band_eV": null}, {"charges": "+1/0", "above_valence_band_eV": null, "below_conduction_band_eV": null}]}, "ground_state": {"method": "r²SCAN", "program": "our DFT code", "energy_above_hull_meV_per_atom": 0, "magnetic_order_without_4f_moments": "none"}, "notes_on_the_results": {"notes": ["VASP then ran DD-RSH-CAM on two of the defect's structures and on the perfect cell, with the atoms held. Those are the states that were stable in r²SCAN or might become so, and the hybrid hasn't tested any other charge. The valence-band top is the perfect cell's highest level, moved by r²SCAN's step from its k-point to the true top, and the gap of 2.1 eV is DD-RSH-CAM's by our DFT code. The 4f electrons of Nd and Er are held in the core, so any band edge, level or trapping that they would bring is left out. DD-RSH-CAM's share of exact exchange falls from 100% at short range to 16% at long range, which is the inverse of the crystal's electronic permittivity, and is half way between at 0.4 Å.", "As the Fermi level rises through the gap, the defect's charge seems to go from +3 to +2, then +1, then 0. (+3/+2) isn't settled: at a charge of +2, no state was found that holds its electron, but with a calculated band mass of 0.69 free-electron masses that would be bound too tightly for a hydrogen-like model. (+2/+1) isn't settled: at a charge of +2, no state was found that holds its electron, but with a calculated band mass of 0.69 free-electron masses that would be bound too tightly for a hydrogen-like model. (+1/0) isn't settled: at a charge of +1, a further electron may well be held like the one before it, but this method can't show by how much. It isn't known whether the defect can turn negative.", "Counting from the valence-band top, the study from r²SCAN's energies, in HSE06's gap of 1.8 eV, has (+3/+2) not settled; (+2/+1) not settled; (+1/0) not settled. Not all of that study's levels are settled.", "At a charge of +3, it has 6 S at 2.55 to 2.90 Å.", "In DD-RSH-CAM some of the charge is in a band at a charge of +2, so that state is left out.", "These further numbers aren't settled. A state at a charge of +2 isn't counted, since some of the charge is in a band. If it is counted, then by DD-RSH-CAM's own states, at +3 and +2, (+3/+2) lies 0.62 eV below the conduction-band bottom. The energy of so spread an electron depends on the cell. At its one k-point, the perfect crystal's lowest empty level lies 0.24 eV above the conduction-band bottom, and the electron gains up to 0.25 eV by exchange with itself."]}, "run_times": {"this_property": ["Our DFT code, r²SCAN DFPT permittivity and Born charges with their ground state (20 atoms, 48 k-points, 336-point k-mesh for the field's response in a reduced basis): 9.8 min on 16 vCPUs (AMD EPYC).", "Our DFT code, RPA@r²SCAN dielectric matrix at one q-point with its ground state (20 atoms, 2 k-points, 1,932 empty bands, 150 eV screening cutoff): 2.1 min on 16 vCPUs (Intel Xeon).", "Our DFT code, DD-RSH-CAM single point (20 atoms, 48 k-points): 4.4 min on 32 vCPUs (Intel Xeon).", "Our DFT code, r²SCAN single point (20 atoms, 24 k-points): 19 s on 4 vCPUs (Intel Xeon).", "Our DFT code, HSE06 single point (20 atoms, 48 k-points): 1.9 min on 32 vCPUs (AMD EPYC).", "Our DFT code, r²SCAN single point with band energies (20 atoms, 48 k-points, bands at 4 k-points): 24 s on 4 vCPUs (Intel Xeon).", "Our DFT code, r²SCAN DFPT Γ-point phonons, permittivity and Born charges with their ground state (20 atoms, 48 k-points, 336-point k-mesh for the field's response in a reduced basis): 34 min on 16 vCPUs (Intel Xeon).", "pydefect, finite-size charge corrections, 9 runs: 2 to 5 s each on 4 vCPUs (AMD EPYC), summing to 26 s.", "Its runs, timed or not, include those on the perfect crystal, and the semilocal search for the defect's structures."]}}